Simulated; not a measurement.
{"formula": "BaLaMnNbO6", "space_group": "P1", "property": "Bader charges", "method": {"name": "r²SCAN+U (U = 1.7 eV on Mn), with Bader's analysis of the density", "program": "our DFT code", "known_error": "In our tests on over 100 crystals, our DFT code's and VASP's mean charges of an element differed by 0.01 e in the median, and by about 0.3 e at most, in perchlorates, where our DFT code's match a calculation with all the electrons."}, "notes": ["A Bader charge is not an oxidation state: in a salt it's usually smaller, and in an alloy it also counts how the atoms share the space.", "Our own script averages the atoms' charges, and gives any maximum of the density on a bond between two like atoms of a non-metal or metalloid to those atoms.", "The remaining notes are on the crystal's structure and ground state.", "In our tests on oxides of divalent Mn or Ni, the gap in r²SCAN with a U was mostly too narrow, by up to 1.8 eV.", "r²SCAN+U can choose the wrong magnetic order, or give one to a crystal that really has none."], "caution": "The crystal's structure or ground state is in some doubt; see the notes after the results.", "structure": {"cell": {"a": 5.767, "b": 5.76, "c": 5.759, "alpha": 90.42, "beta": 119.45, "gamma": 119.49}, "sites": [["Ba", "1a", 0, 0, 0], ["La", "1a", 0.0035, 0.5163, 0.4869], ["Mn", "1a", 0.5026, 0.2529, 0.75], ["Nb", "1a", 0.5025, 0.7498, 0.2528], ["O", "1a", 0.0226, 0.5321, 0.0577], ["O", "1a", 0.4651, 0.5467, 0.5311], ["O", "1a", 0.4629, 0.9168, 0.95], ["O", "1a", 0.4957, 0.4598, 0.0626], ["O", "1a", 0.5923, 0.0866, 0.4827], ["O", "1a", 0.984, 0.9446, 0.4821]], "relaxed_in": "r²SCAN+U (U = 1.7 eV on Mn)", "starting_structure": "a calculated one from the Alexandria database"}, "values": {"mean_charges_e": {"Ba": 1.57, "La": 2.16, "Mn": 1.55, "Nb": 2.8, "O": -1.35}, "mean_basin_volumes_Å3": {"Ba": 21.3, "La": 18.7, "Mn": 9.6, "Nb": 8.8, "O": 13.1}}, "ground_state": {"method": "r²SCAN+U", "program": "our DFT code", "energy_above_hull_meV_per_atom": 21, "magnetic_order": "antiferromagnetic"}, "notes_on_the_results": {"notes": ["The remaining notes are on the crystal's structure and ground state.", "In rougher runs, whose k-points may differ, another magnetic order lies only 1.7 meV per Mn above the one that is given, and has a gap in r²SCAN+U that is about 0.4 eV narrower."]}, "run_times": {"this_property": ["Our DFT code, r²SCAN+U single point with Bader charges (20 atoms, 180 k-points, spin-polarised): 1.9 min on 16 vCPUs (AMD EPYC)."]}}